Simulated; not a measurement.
{"material": "Nb₃In on α-Ga₂O₃(11-20)", "family": "contacts to zinc oxide and gallium oxide", "design": {"semiconductor": "alpha-Ga2O3", "face": "(11-20)", "contact": "Nb3In"}, "name": "Nb₃In on α-Ga₂O₃(11-20)", "semiconductor": "alpha-Ga2O3", "semiconductor_face": "(11-20)", "contact": "Nb3In", "contact_structure": "relaxed from COD 1538629", "contact_space_group": "Pm-3n", "spin": "none, so any magnetic order is left out", "terminating_element": null, "segregated_element": null, "method": "Periodic cells of alternating semiconductor and contact, each with two interfaces and its own orientation of the contact, which takes the strain. The learned potential PET-MAD chose each cell's endings and arrangement. Our DFT code then relaxed all but the semiconductor's middle in r²SCAN (PAW, 480 eV). A barrier joins r²SCAN's Fermi level to the bulk's HSE06 band edges through the electrostatic potential in that middle, with spin–orbit coupling in the valence edge. It and the interface energy are means of the cell's two interfaces. The interface energy is against the bulk semiconductor and the strained contact, whose strain energy is the learned potential's, at the chemical potentials given, which are in the middle of any range that is left free, and against the pure element for any added atoms. That with no reservoir has each cell at the potentials that favour it least, of those that the two crystals allow. A relaxation has settled once its forces are under 0.12 eV/Å and the next step promises under 0.03 eV, or once they are under 0.35 eV/Å and two steps have gained under 0.03 eV.", "check_against_measurements": {"summary": "This method failed its comparison with measurements on such contacts. Against published electron barriers of 28 contacts on ZnO and β-Ga₂O₃, it was 0.57 eV off (root mean square), and 0.28 eV too low on average. The difference between two contacts was 0.75 eV off, which is worse than the 0.25 eV of predicting none, as it makes barriers vary with the metal far more than measured ones do. Compounds and interface energies are unchecked. That comparison came before the search was made to favour stoichiometric faces, and a rerun of most of its cases was still worse than predicting none. The calculated gaps of ZnO and β-Ga₂O₃ are only 2.50 and 4.19 eV, against a measured 3.35 (as quoted in Allen's thesis, University of Canterbury, 2008) and 4.88 (as quoted by Mock et al., Physical Review B 96, 245205, 2017), so hole barriers are probably too low. So these values are this method's, and aren't known to be a real contact's.", "properties": {}}, "notes": ["every interface is clean and at 0 K; the search lets the outer 3 to 4 Å of each crystal mix, which for a reactive metal can take up most or all of the contact, as that may be only 11 Å thick", "the search is short and can miss the lowest arrangement, and the barriers have no image lowering or band bending", "the k-mesh is shifted to leave out the zone's centre, so states at a band's very edge aren't sampled; a negative barrier means that the Fermi level lies in the band, and its size is rough", "VASP supplied the band edges' small steps from the k-mesh to the true extrema, and the spin–orbit shift", "in choosing the cells, any more or less O than a stoichiometric face has was priced at whichever end of the semiconductor's range of chemical potentials favours it least"], "caution": "Some of these results are doubtful; see the notes after them.", "electron_barrier_eV": 0.51, "hole_barrier_eV": 4.11, "hse06_band_gap_eV": 4.62, "interface_energy_J_per_m2": -2.16, "interface_energy_with_no_reservoir_J_per_m2": -0.0, "values_are": "means over the cells", "cells_without_a_result": 0, "barrier_standard_error_eV": 0.27, "barrier_standard_error_is": "from the 0.27 eV by which such a contact's cells usually scatter", "chemical_potentials_against_the_elements_eV": {"Ga": -2.59, "O": -1.72, "Nb": -0.03, "In": -0.1}, "cells": [{"contact_face": "(110)", "contact_strains_percent": [3.4, -6.1], "area_angstrom2": 38.7, "formula": "Ga32In6Nb20O54", "electron_barrier_eV": 0.51, "hole_barrier_eV": 4.11, "interface_energy_J_per_m2": -2.16, "k_mesh": [6, 4, 1], "largest_force_eV_per_angstrom": 0.117, "relaxation_settled": true, "thickest_mixed_layer_angstrom": 0.0, "contact_atoms": 26, "contact_atoms_over_3.6_angstrom_from_the_semiconductors": 18, "structure_from_the_learned_potential": {"lattice_angstrom": [[5.325, 0.0, 0.0], [0.659, 7.264, 0.0], [0.312, 3.638, 33.612]], "species": ["Nb", "Nb", "In", "In", "Nb", "Nb", "Nb", "Nb", "O", "O", "O", "O", "O", "O", "Ga", "Ga", "Ga", "Ga", "O", "O", "O", "O", "O", "O", "Ga", "Ga", "Ga", "Ga", "O", "O", "O", "O", "O", "O", "Ga", "Ga", "Ga", "Ga", "O", "O", "O", "O", "O", "O", "Ga", "Ga", "Ga", "Ga", "O", "O", "O", "O", "O", "O", "Ga", "Ga", "Ga", "Ga", "O", "O", "O", "O", "O", "O", "Ga", "Ga", "Ga", "Ga", "O", "O", "O", "O", "O", "O", "Ga", "Ga", "Ga", "Ga", "O", "O", "O", "O", "O", "O", "Ga", "Ga", "Ga", "Ga", "O", "O", "O", "O", "O", "O", "Nb", "Nb", "Nb", "Nb", "In", "In", "Nb", "Nb", "Nb", "Nb", "Nb", "Nb", "In", "In", "Nb", "Nb", "Nb", "Nb"], "cartesian_positions_angstrom": [[1.957, 6.393, -13.925], [4.37, 4.494, -13.924], [3.974, 0.026, -13.036], [1.694, 3.601, -13.034], [4.204, 2.583, -11.736], [1.469, 1.042, -11.737], [3.164, 5.444, -11.3], [0.5, 5.444, -11.213], [1.927, 6.766, -10.392], [4.401, 4.126, -10.389], [0.173, 1.815, -10.27], [2.834, 1.813, -10.005], [4.784, 6.426, -9.57], [1.553, 4.467, -9.58], [4.244, 1.037, -8.889], [1.423, 2.594, -8.895], [1.712, 6.224, -8.549], [4.6, 4.669, -8.545], [4.807, 2.902, -8.006], [0.854, 0.729, -8.007], [3.158, 5.448, -7.657], [0.495, 5.445, -7.22], [2.125, 2.915, -7.098], [3.531, 0.715, -7.097], [1.62, 1.088, -6.265], [4.034, 2.543, -6.266], [1.994, 4.624, -6.194], [4.321, 6.272, -6.195], [3.879, 4.326, -5.498], [2.434, 6.568, -5.498], [5.49, 1.817, -5.282], [2.828, 1.817, -4.774], [1.203, 4.338, -4.512], [5.112, 6.558, -4.513], [1.357, 2.582, -3.738], [4.298, 1.05, -3.738], [4.627, 4.682, -3.738], [1.687, 6.214, -3.738], [0.873, 0.713, -2.982], [4.781, 2.919, -2.982], [3.157, 5.448, -2.76], [5.819, 5.448, -2.225], [3.536, 0.713, -2.003], [2.119, 2.919, -2.003], [4.349, 6.214, -1.246], [1.965, 4.682, -1.246], [1.635, 1.05, -1.246], [4.019, 2.582, -1.246], [3.865, 4.345, -0.489], [2.449, 6.551, -0.489], [5.49, 1.816, -0.267], [2.827, 1.816, 0.267], [1.203, 4.345, 0.489], [5.111, 6.551, 0.489], [1.357, 2.582, 1.246], [4.298, 1.05, 1.246], [4.627, 4.682, 1.246], [1.687, 6.214, 1.246], [0.873, 0.713, 2.003], [4.781, 2.919, 2.003], [3.157, 5.448, 2.225], [0.494, 5.448, 2.76], [3.536, 0.713, 2.982], [2.119, 2.919, 2.982], [4.349, 6.214, 3.738], [1.965, 4.682, 3.738], [1.635, 1.05, 3.738], [4.019, 2.582, 3.738], [3.865, 4.338, 4.512], [2.45, 6.558, 4.512], [5.489, 1.814, 4.772], [2.825, 1.816, 5.282], [1.216, 4.326, 5.498], [5.098, 6.569, 5.5], [1.659, 6.272, 6.195], [4.656, 4.624, 6.194], [1.369, 2.544, 6.266], [4.282, 1.09, 6.264], [0.865, 0.715, 7.099], [4.783, 2.916, 7.096], [3.158, 5.455, 7.214], [5.825, 5.442, 7.66], [2.138, 2.904, 8.005], [3.511, 0.729, 8.005], [1.954, 4.674, 8.554], [4.384, 6.226, 8.544], [1.566, 1.036, 8.896], [4.068, 2.592, 8.886], [2.095, 6.432, 9.586], [4.163, 4.471, 9.558], [5.477, 1.821, 10.002], [2.816, 1.816, 10.272], [1.711, 4.134, 10.396], [4.576, 6.767, 10.388], [3.15, 5.449, 11.215], [5.819, 5.463, 11.315], [1.529, 2.591, 11.739], [4.12, 1.049, 11.732], [4.345, 3.605, 13.036], [1.299, 0.037, 13.042], [4.605, 6.4, 13.934], [1.695, 4.502, 13.934], [2.819, 1.821, 14.755], [5.482, 1.818, 14.996], [4.34, 4.517, 15.843], [1.95, 6.382, 15.845], [1.65, 3.634, 16.81], [4.642, 7.264, 16.808], [4.282, 2.749, 17.774], [1.348, 0.886, 17.776], [3.148, 5.45, 18.627], [5.808, 5.45, 18.867]]}, "structure_relaxed_in_r2scan": {"lattice_angstrom": [[5.325, 0.0, 0.0], [0.659, 7.264, 0.0], [0.326, 3.633, 33.675]], "species": ["Nb", "Nb", "In", "In", "Nb", "Nb", "Nb", "Nb", "O", "O", "O", "O", "O", "O", "Ga", "Ga", "Ga", "Ga", "O", "O", "O", "O", "O", "O", "Ga", "Ga", "Ga", "Ga", "O", "O", "O", "O", "O", "O", "Ga", "Ga", "Ga", "Ga", "O", "O", "O", "O", "O", "O", "Ga", "Ga", "Ga", "Ga", "O", "O", "O", "O", "O", "O", "Ga", "Ga", "Ga", "Ga", "O", "O", "O", "O", "O", "O", "Ga", "Ga", "Ga", "Ga", "O", "O", "O", "O", "O", "O", "Ga", "Ga", "Ga", "Ga", "O", "O", "O", "O", "O", "O", "Ga", "Ga", "Ga", "Ga", "O", "O", "O", "O", "O", "O", "Nb", "Nb", "Nb", "Nb", "In", "In", "Nb", "Nb", "Nb", "Nb", "Nb", "Nb", "In", "In", "Nb", "Nb", "Nb", "Nb"], "cartesian_positions_angstrom": [[1.905, 6.4, -13.996], [4.412, 4.493, -13.996], [3.978, 0.038, -13.036], [1.679, 3.592, -13.036], [4.21, 2.613, -11.724], [1.448, 1.018, -11.723], [3.158, 5.447, -11.546], [0.496, 5.447, -11.188], [2.059, 6.692, -10.411], [4.257, 4.202, -10.411], [0.166, 1.816, -10.266], [2.828, 1.817, -10.011], [5.045, 6.481, -9.413], [1.272, 4.412, -9.414], [4.242, 1.069, -8.871], [1.415, 2.561, -8.869], [1.644, 6.226, -8.565], [4.672, 4.668, -8.564], [4.758, 2.884, -7.984], [0.892, 0.745, -7.981], [3.157, 5.446, -7.701], [0.494, 5.45, -7.113], [2.117, 2.913, -7.05], [3.548, 0.72, -7.049], [1.633, 1.084, -6.259], [4.026, 2.548, -6.258], [1.989, 4.635, -6.201], [4.323, 6.26, -6.201], [3.852, 4.323, -5.466], [2.457, 6.572, -5.468], [5.491, 1.812, -5.256], [2.828, 1.818, -4.732], [1.209, 4.342, -4.482], [5.106, 6.554, -4.483], [1.357, 2.582, -3.738], [4.298, 1.05, -3.738], [4.627, 4.682, -3.738], [1.687, 6.214, -3.738], [0.873, 0.713, -2.982], [4.781, 2.919, -2.982], [3.157, 5.448, -2.76], [5.819, 5.448, -2.225], [3.536, 0.713, -2.003], [2.119, 2.919, -2.003], [4.349, 6.214, -1.246], [1.965, 4.682, -1.246], [1.635, 1.05, -1.246], [4.019, 2.582, -1.246], [3.865, 4.345, -0.489], [2.449, 6.551, -0.489], [5.49, 1.816, -0.267], [2.827, 1.816, 0.267], [1.203, 4.345, 0.489], [5.111, 6.551, 0.489], [1.357, 2.582, 1.246], [4.298, 1.05, 1.246], [4.627, 4.682, 1.246], [1.687, 6.214, 1.246], [0.873, 0.713, 2.003], [4.781, 2.919, 2.003], [3.157, 5.448, 2.225], [0.494, 5.448, 2.76], [3.536, 0.713, 2.982], [2.119, 2.919, 2.982], [4.349, 6.214, 3.738], [1.965, 4.682, 3.738], [1.635, 1.05, 3.738], [4.019, 2.582, 3.738], [3.871, 4.342, 4.483], [2.444, 6.554, 4.482], [5.492, 1.822, 4.732], [2.827, 1.816, 5.255], [1.191, 4.32, 5.466], [5.118, 6.57, 5.469], [1.659, 6.26, 6.2], [4.652, 4.633, 6.202], [1.363, 2.547, 6.26], [4.294, 1.083, 6.256], [0.878, 0.718, 7.05], [4.775, 2.91, 7.048], [3.156, 5.448, 7.11], [5.818, 5.448, 7.701], [2.095, 2.886, 7.986], [3.562, 0.748, 7.982], [2.007, 4.67, 8.564], [4.304, 6.228, 8.564], [1.578, 1.071, 8.869], [4.076, 2.56, 8.869], [2.385, 6.487, 9.413], [3.928, 4.41, 9.413], [5.49, 1.815, 10.012], [2.826, 1.817, 10.266], [1.588, 4.207, 10.411], [4.724, 6.689, 10.412], [3.156, 5.449, 11.186], [5.819, 5.448, 11.556], [1.543, 2.615, 11.723], [4.107, 1.018, 11.723], [4.336, 3.592, 13.037], [1.316, 0.041, 13.037], [4.565, 6.403, 13.999], [1.746, 4.494, 13.999], [2.825, 1.817, 14.728], [5.488, 1.817, 14.98], [4.348, 4.487, 15.859], [1.962, 6.412, 15.859], [1.658, 3.633, 16.838], [4.652, 7.265, 16.839], [4.293, 2.78, 17.818], [1.358, 0.855, 17.818], [3.155, 5.449, 18.695], [5.817, 5.449, 18.949]]}}], "notes_on_the_results": {"notes": ["in cell 1 the two interfaces together hold much more O than the semiconductor's formula gives, as the search could add and remove atoms; a real contact with less O to draw on could have another barrier", "a negative interface energy may mean that the two crystals gain by reacting, or may come from where a free chemical potential was put in its range. The barrier is that of the arrangements found, and another search could give a different one", "the search could add or remove atoms at the chemical potentials given, as if from a reservoir, and the interface energy includes what that gained; had the two crystals been their only source, with pure elements left over, the same cells would give 0.00 J/m², or less if those elements reacted in turn"]}, "run_times": ["structure search with the learned potential PET-MAD (112 atoms): 931 s on 16 vCPUs (AMD EPYC).", "r²SCAN relaxation in our DFT code (112 atoms): 255 s on 16 vCPUs (Intel Xeon).", "r²SCAN single point in our DFT code (112 atoms): 712 s on 16 vCPUs (Intel Xeon)."]}